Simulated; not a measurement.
{"fragment": "Ni(iPr-dad)2", "formula": "NiC16H32N4", "abbreviations": {"iPr-dad": "1,4-diisopropyl-1,4-diazabutadiene, C8H16N2"}, "face": "Ni₂Al₃(10-11)", "about": "Part of a network of reactions for the thermal atomic layer deposition of Ni2Al3 on itself. The slab was cut from the crystal at rev-vdW-DF2's lattice (a = 4.023, c = 4.895 Å), and is 8.5 Å thick, with its lowest 56% of atoms held and Al outermost. In rev-vdW-DF2 it had the lowest surface energy of 27 endings of 9 low-index faces that aren't polar, each in its smallest cell, at chemical potentials midway between those of the film's equilibria with its two neighbouring solids. In rev-vdW-DF2's tests of this slab with Cl, CO and an adatom, a finer k-mesh than the energies' moved an energy of adsorption by up to 0.01 eV (0.9%), a wider cell (where the site was the same) by 0.01 eV (0.9%), and more held layers by 0.04 eV (2.9%), where the percentages are of those energies' mean size.", "method": "Plane-wave PAW DFT. rev-vdW-DF2 made the structures and vibrations, from starts that learned potentials proposed, and r²SCAN+rVV10, optB88-vdW and RPBE are single points on those structures. optB88-vdW is close kin to rev-vdW-DF2, so their agreement shows little, and RPBE has no dispersion, so it binds large fragments too weakly. A star marks what is adsorbed. Each fragment is alone in its cell on a clean face, where a film that grows is crowded and rough. Energies are electronic, with no zero-point energy unless they say so. The slab is Al96Ni48, with its lowest 80 atoms held, in a cell of 1.93 nm² by 30 Å, with a dipole correction. Its k-mesh is 2×2 shifted for structures and 3×3 for energies, which are extrapolated from a Gaussian smearing of 0.2 eV. Each energy had a search for lower electronic states. rev-vdW-DF2's also tested for a magnet, and the other methods have spin only where it found one. Free molecules and solids were relaxed in rev-vdW-DF2 too, in cells and meshes of their own, and each method has one cutoff for them and the slab. Atoms count as bonded within 1.22 times the sum of their covalent radii plus 0.1 Å, and hollows of different stacking aren't told apart. Wavenumbers are with the slab held still, so by the reduced mass the stretch of a bond to one of its atoms is too low, by up to about half where that atom is much the lighter.", "search": "The learned potential PET-MAD relaxed 112 starts, which were made by bringing the free molecule down onto the face, so a form that lies behind a barrier isn't among them. It then tried 96 changes to the lowest. Another learned potential relaxed 144 more starts. DFT relaxed 4 of the proposed structures.", "known_errors": ["Against 9 binding energies of H, O and small molecules on Ru, Rh and Ir, derived from measurements, the mean absolute error was 0.33 eV (29% of the mean size) in rev-vdW-DF2, 0.49 (43%) in r²SCAN+rVV10, 0.33 (29%) in optB88-vdW and 0.29 (25%) in RPBE. In rev-vdW-DF2, all of them were too strong. RPBE's error is mostly that of NH₃ and two alkanes, which it binds too weakly or not at all. In rev-vdW-DF2, 7 differences between them of over 0.2 eV (0.61 on average) were 25% off, and 100% had the right sign. So rev-vdW-DF2 missed our pass mark (0.2 eV and 25%, with differences under 50% off and 85% right in sign). Trends between faces are barely tested. No measured case had a halogen, a precursor or a large ligand, or was on Mo or a compound.", "In all 26 whole reactions that were checked against tabulated enthalpies (of metal halides, carbonyls and RuO₄), all four methods put the way from the gaseous precursor to the film too far uphill, by a mean 1.6 to 1.9 eV a molecule (47% to 57% of the mean size). Their spread doesn't show this error, and how it's shared among the steps is unknown.", "A random 75 early fragments were searched again, about three times as hard and from another seed. In rev-vdW-DF2 that found a state over 0.1 eV lower (3% of a mean formation energy) in 6 of them, by at most 0.8 eV. The larger ones among them had had about 50 to 65 starts on PET-MAD, where later ones have 112."], "adsorption_energy_eV": {"reaction": "Ni(iPr-dad)2(g) → Ni(iPr-dad)2*", "rev-vdW-DF2": -2.54, "r²SCAN+rVV10": -2.68, "optB88-vdW": -2.77, "RPBE": -0.09, "range": "2.68 eV, 133% of their mean size (0.23 eV without RPBE)", "signs": "agree"}, "formation_energy_eV": {"reaction": "Ni(solid) + 16 CH4(g) + 4 NH3(g) → Ni(iPr-dad)2* + 22 H2(g)", "rev-vdW-DF2": 13.21, "r²SCAN+rVV10": 15.2, "optB88-vdW": 12.64, "RPBE": 19.41, "range": "6.77 eV, 45% of their mean size (2.56 eV without RPBE)", "signs": "agree"}, "desorption": {"about": "Whole, by detailed balance with an ideal gas, assuming that every collision sticks with no barrier, on 15 sites a nm². It may react sooner. The adsorbate's atoms vibrate harmonically on a rigid slab, with imaginary modes and those under 50 cm⁻¹ raised to that, which understates the entropy of what is loosely bound.", "°C": [200, 300, 400], "rev-vdW-DF2_zero_point_change_on_adsorbing_eV": -0.03, "free_energy_of_adsorption_at_10_Pa_eV": {"rev-vdW-DF2": [-1.02, -0.71, -0.4], "r²SCAN+rVV10": [-1.16, -0.85, -0.54], "optB88-vdW": [-1.25, -0.94, -0.63]}, "log10_rate_constant_per_s": {"rev-vdW-DF2": [-7.3, -2.7, 0.6], "r²SCAN+rVV10": [-8.8, -3.9, -0.5], "optB88-vdW": [-9.7, -4.6, -1.1], "range": [2.4, 1.9, 1.7]}, "unbound_at_this_structure_or_too_weakly_bound_for_a_rate_in": ["RPBE"]}, "in_rev-vdW-DF2": {"bonded": "Ni to 1 Al; N to 1 Al (×2); C to 1 Al", "bonds_to_the_slab_Å": {"Ni1–Al(s)": [2.53], "N38–Al(s)": [1.99], "C39–Al(s)": [2.35], "N43–Al(s)": [2.01]}, "own_bonds_Å": {"C2–C6": 1.54, "C6–C8": 1.54, "C6–N12": 1.48, "N12–C13": 1.3, "C13–C15": 1.42, "Ni1–N17": 1.85, "C15–N17": 1.33, "N17–C18": 1.49, "C18–C20": 1.53, "C18–C24": 1.53, "C28–C32": 1.52, "C32–C34": 1.53, "Ni1–N38": 2.1, "C32–N38": 1.52, "N38–C39": 1.44, "C39–C41": 1.38, "Ni1–N43": 2.17, "C41–N43": 1.38, "N43–C44": 1.52, "C44–C46": 1.52, "C44–C50": 1.53}, "bader_charge_e": -1.69, "bader_charges_e": {"Ni1": 0.38, "C2": 0.02, "C6": 0.35, "C8": 0.02, "N12": -1.07, "C13": 0.58, "C15": 0.47, "N17": -1.04, "C18": 0.32, "C20": 0.01, "C24": 0.01, "C28": 0.01, "C32": 0.3, "C34": -0.01, "N38": -1.25, "C39": 0.03, "C41": 0.32, "N43": -1.29, "C44": 0.29, "C46": 0.02, "C50": 0.01}, "work_function_eV": {"clean": 3.88, "with_it": 3.15}, "largest_move_of_a_slab_atom_Å": 0.29, "wavenumbers_cm-1": "36 40 47 55 58 67 74 79 85 94 104 108 117 122 138 144 155 173 176 196 201 211 215 225 233 240 244 247 249 260 266 272 280 315 322 332 363 382 387 396 399 409 444 449 459 486 500 528 536 580 597 682 712 737 784 789 802 840 841 860 885 893 894 896 899 912 913 917 919 920 924 929 985 990 1041 1066 1087 1095 1101 1107 1108 1115 1139 1145 1146 1152 1153 1164 1241 1249 1273 1290 1308 1311 1315 1322 1330 1336 1338 1340 1341 1344 1352 1359 1360 1363 1375 1377 1412 1416 1417 1419 1426 1427 1434 1434 1435 1437 1441 1443 1446 1447 1455 1462 1478 1521 1557 2803 2892 2897 2903 2914 2914 2928 2930 2932 2941 2943 2951 2964 2972 2976 2989 2991 2993 2993 2996 2999 3003 3004 3009 3016 3023 3026 3031 3031 3033 3037 3052", "poses_and_their_eV_above_it_on_the_structures_mesh": [["Ni to 1 Al; N to 1 Al (×2); C to 1 Al", 0.0], ["Ni to 1 Al; C to 1 Al; N to 1 Al", 0.37], ["C to 1 Al; N to 1 Al", 0.74]], "structure_Å": "Ni1 0.00 0.00 2.52; C2 2.56 -0.21 6.61; H3 3.31 -0.77 7.19; H4 1.95 0.37 7.31; H5 3.10 0.49 5.96; C6 1.69 -1.19 5.80; H7 2.35 -1.74 5.11; C8 1.04 -2.20 6.76; H9 0.48 -1.69 7.56; H10 1.80 -2.83 7.23; H11 0.33 -2.85 6.23; N12 0.70 -0.50 4.95; C13 -0.24 0.15 5.56; H14 -0.31 0.22 6.66; C15 -1.28 0.80 4.84; H16 -2.05 1.31 5.43; N17 -1.36 0.79 3.51; C18 -2.57 1.49 3.00; H19 -2.51 1.40 1.91; C20 -3.86 0.80 3.45; H21 -3.84 -0.27 3.21; H22 -4.72 1.26 2.93; H23 -4.03 0.90 4.54; C24 -2.54 2.98 3.34; H25 -3.38 3.49 2.84; H26 -2.63 3.16 4.42; H27 -1.60 3.44 2.99; C28 1.78 2.57 3.40; H29 1.88 3.27 2.56; H30 0.71 2.34 3.53; H31 2.14 3.09 4.31; C32 2.59 1.30 3.18; H33 2.50 0.70 4.09; C34 4.07 1.65 2.98; H35 4.70 0.78 2.77; H36 4.19 2.38 2.15; H37 4.46 2.14 3.89; N38 2.01 0.44 2.08; C39 2.58 -0.88 2.18; H40 3.64 -0.96 2.47; C41 1.82 -2.02 2.32; H42 2.37 -2.93 2.59; N43 0.46 -2.08 2.12; C44 -0.27 -3.25 2.76; H45 -0.67 -3.87 1.94; C46 -1.47 -2.74 3.54; H47 -2.09 -3.60 3.86; H48 -2.09 -2.08 2.91; H49 -1.16 -2.17 4.43; C50 0.61 -4.18 3.59; H51 1.13 -3.66 4.40; H52 -0.04 -4.95 4.04; H53 1.36 -4.71 2.98; Al(s) -0.56 0.61 0.13; Al(s) 2.13 1.10 0.21; Al(s) 2.94 -1.74 0.02; Al(s) -0.06 -2.06 0.18"}, "run_times": ["a search for a fragment's poses with the learned potential PET-MAD (197 atoms): 2,144 s on 16 vCPUs (Intel Xeon).", "relaxations with a learned potential, and not DFT (197 atoms): 67 s on one shared H100.", "rev-vdW-DF2 relaxation of a slab, 5 runs (144 to 197 atoms): 128 to 3,840 s each on 16 vCPUs (AMD EPYC, Intel Xeon).", "a run of the DFT code that needed more memory, 2 runs (144 to 197 atoms): 226 to 572 s each on 16 vCPUs (AMD EPYC, Intel Xeon).", "rev-vdW-DF2 single point on a slab, with a search for lower electronic states, 2 runs (144 to 197 atoms): 515 to 813 s each on 32 vCPUs (AMD EPYC, Intel Xeon).", "r²SCAN+rVV10 single point on a slab, with a search for lower electronic states, 2 runs (144 to 197 atoms): 364 to 415 s each on 16 vCPUs (AMD EPYC, Intel Xeon).", "optB88-vdW single point on a slab, with a search for lower electronic states, 2 runs (144 to 197 atoms): 257 to 301 s each on 16 vCPUs (Intel Xeon).", "RPBE single point on a slab, with a search for lower electronic states, 2 runs (144 to 197 atoms): 114 to 268 s each on 16 vCPUs (AMD EPYC, Intel Xeon).", "rev-vdW-DF2 single point on a slab, with a search for lower electronic states (144 atoms): 91 s on 16 vCPUs (Intel Xeon).", "rev-vdW-DF2 force constants of an adsorbate by finite differences in the DFT code, 9 runs (197 atoms): 1,580 to 2,415 s each on 16 vCPUs (AMD EPYC, Intel Xeon)."]}